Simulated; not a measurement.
{"formula": "CuGaTe2", "space_group": "I-42d", "property": "core-level shift in X-ray photoemission", "of": {"line": "Ga 2p", "reference": "gallium, in space group 64"}, "method": {"name": "r²SCAN without spin–orbit coupling, with a core electron taken out of one atom in a supercell of 64 atoms, and the valence electrons relaxed (ΔSCF). Our own script subtracts the reference crystal's result", "program": "VASP 6.6.1, with our DFT code and pydefect 0.10.1 for a charged supercell's images", "known_error": "In our tests on 31 lines of mostly covalent crystals with a gap and no oxygen or halogen, it missed the measured shifts by 0.3 eV on average, usually too high, and by about 0.9 in diamond, AlN and ZnS, while in ionic oxides most shifts were about 1 eV too high."}, "notes": ["The hole leaves the supercell charged. The screening part includes a correction of +0.15 eV for its periodic images, with the electrons' permittivity of 11.5 that our DFT code gives in r²SCAN.", "Counted from the valence band's top, as the known error's measurements of such crystals are too, a shift tells as much of that top as of the atom's charge. Counted from the Fermi level, as most spectra are, the line would lie higher by up to that top's real distance from the conduction band. The top is r²SCAN's, whose error differs between kinds of state, so a small shift between two crystals with unlike tops may be the functional's.", "If the valence band's top is mainly of the p states of Te, spin–orbit coupling would raise it, and the shift with it, by tenths of an eV.", "A positive shift is a higher binding energy than the reference's. The initial-state part is from the level's depth in the ground state, and the screening part is positive where the hole is screened less well than in the reference. Satellites, vibrations and surfaces are left out.", "The level's depth is from the crystal's own cell, and the screening part from two runs of the supercell with the same settings, with the hole and without. There the hole's atom is a species of its own, and the others may have softer PAW files.", "The reference was calculated at its measured structure.", "The remaining notes are on the crystal's structure and ground state.", "r²SCAN+rVV10 puts Cu's and Ag's filled d levels too high, so such a compound's gap is typically 0.6 to 1.1 eV too narrow, and can close.", "With spin–orbit coupling a gap in r²SCAN+rVV10 is usually too narrow, so it needn't be nearer the real one than the gap without."], "caution": "The crystal's structure or ground state is in some doubt; see the notes after the results.", "structure": {"cell": {"a": 5.998, "c": 11.964}, "sites": [["Cu", "4a", 0, 0, 0], ["Ga", "4b", 0, 0, 0.5], ["Te", "8d", 0.2383, 0.25, 0.125]], "relaxed_in": "r²SCAN+rVV10", "starting_structure": "a calculated one from the Materials Project"}, "values": {"binding_energy_from_the_valence_band_top_eV": 1117.38, "binding_energy_shift_eV": 0.98, "initial_state_part_eV": 0.47, "screening_part_eV": 0.51, "counted_from": "the valence band's top", "reference_counted_from": "the Fermi level"}, "ground_state": {"method": "r²SCAN+rVV10", "program": "our DFT code", "energy_above_hull_meV_per_atom": 0, "magnetic_order": "none"}, "notes_on_the_results": {"notes": ["The remaining notes are on the crystal's structure and ground state.", "Learned potentials relaxed some other structures of this formula and put them higher, and DFT didn't calculate them, so one may still be lower."]}, "run_times": {"this_property": ["Our DFT code, r²SCAN DFPT permittivity and Born charges with their ground state (8 atoms, 147 k-points, 147-point k-mesh for the density and further k-points of its own for the field's response): 58 s on 16 vCPUs (Intel Xeon).", "pydefect, image-charge correction: 2 s on 4 vCPUs (AMD EPYC).", "Its runs, timed or not, include those on its reference."]}}